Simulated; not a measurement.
{"formula": "RhPt3Al4", "space_group": "R3", "property": "relaxed structure and formation energy", "method": {"name": "r²SCAN", "program": "our DFT code", "known_error": "On alloys and other crystals with few anions or none in our tests, it missed measured formation enthalpies by 0.05 eV per atom and volumes by 1.5% on average. Its competing phases and elements may have used any of our builds. Put on one zero, their energies agreed within 0.13 meV per atom in nine of ten, but about one magnetic run in fifty ended in another state."}, "notes": ["A learned potential took the relaxation's first steps, and DFT finished it. No distortion of lower symmetry was looked for, except any that an order of spins or orbitals brings, so the crystal may be unstable against one.", "The values with spin–orbit coupling rest on a further run, with no atom moved. All the others leave it out. In our tests on six compounds, our DFT code and VASP differed by 0.01 eV per atom on average in the coupling's effect on the formation energy.", "The hull is built from a list of measured and predicted phases of these elements, in the same method. Most of those were relaxed by a learned potential and then loosely by DFT, which in a few left the potential's cell as it was.", "In our tests the cohesive energies of 22 transition metals missed by 0.4 eV per atom on average, and a compound carries its elements' errors in proportion.", "The states at the Fermi level are averaged over about 0.1 eV.", "A label such as Al1 counts that element's sites, in the structure's order.", "The formation energy is relative to fcc Rh, fcc Pt and fcc Al.", "Our list of phases has no other structure of this formula, so none was compared."], "structure": {"cell": {"a": 6.87, "c": 8.413}, "sites": [["Rh", "3a", 0, 0, 0], ["Pt", "9b", 0.035, 0.7693, 0.4675], ["Al", "3a", 0, 0, 0.6985], ["Al", "9b", 0.1065, 0.3952, 0.8996]], "relaxed_in": "r²SCAN", "before_relaxation": {"source": "a calculated one from the Open Quantum Materials Database", "space_group": "R3", "cell": {"a": 6.924, "c": 8.479}, "sites": [["Rh", "3a", 0, 0, 0], ["Pt", "9b", 0.0352, 0.7694, 0.467], ["Al", "3a", 0, 0, 0.6977], ["Al", "9b", 0.1062, 0.3946, 0.8988]]}}, "values": {"formation_energy_eV_per_atom": -1.072, "energy_above_hull_meV_per_atom": 52, "cohesive_energy_eV_per_atom": 5.68, "band_gap_eV": 0.0, "states_at_fermi_level_per_eV_per_atom": 0.46, "unenhanced_sommerfeld_coefficient_mJ_per_K2_per_mol_of_atoms": 1.09, "density_g_per_cm3": 11.53, "volume_Å3_per_atom": 14.33, "magnetic_order": "none", "formation_energy_with_spin_orbit_eV_per_atom": -1.05, "band_gap_with_spin_orbit_eV": 0.0, "states_at_fermi_level_with_spin_orbit_per_eV_per_atom": 0.43, "dimensions_of_bonding": 3, "is_polar": true, "nearest_neighbours_Å": {"Rh–Al": 2.54, "Pt–Al": 2.56}, "neighbours": {"Rh": "7 Al (1 at 2.54, 3 at 2.58 and 3 at 2.62 Å) and 6 Pt (3 at 2.99 and 3 at 3.01 Å)", "Pt": "7 Al at 2.56 to 2.65 Å, 4 Pt (2 at 2.98 and 2 at 3.00 Å) and 2 Rh at 2.99 and 3.01 Å", "Al1": "1 Rh at 2.54 Å, 6 Pt (3 at 2.59 and 3 at 2.62 Å) and 6 Al (3 at 2.96 and 3 at 3.04 Å)", "Al2": "5 Pt at 2.56 to 2.65 Å, 2 Rh at 2.58 and 2.62 Å and 6 Al at 2.96 to 3.04 Å"}, "lowest_mixture_of_other_formulas": [{"formula": "PtAl", "space_group": "P2_13", "share_of_atoms": 0.75, "formation_energy_eV_per_atom": -1.11, "structure_is_from": "the Materials Project"}, {"formula": "RhAl", "space_group": "Pm-3m", "share_of_atoms": 0.25, "formation_energy_eV_per_atom": -1.167, "structure_is_from": "the Materials Project"}], "energy_above_that_mixture_meV_per_atom": 52}, "notes_on_the_results": {"notes": ["No lower state came from starting with parallel or opposed spins."]}, "run_times": {"relaxation_and_ground_state": ["The learned potential PET-MAD, first guess at the structure, which DFT may not use (8 atoms): 12 s on 4 vCPUs (AMD EPYC).", "Our DFT code, r²SCAN single point, 8 runs (8 atoms): from 8 s (432 k-points, light settings) to 22 s (686 k-points) on 4 vCPUs (AMD EPYC), summing to 1.7 min.", "Our DFT code, r²SCAN single point, 3 runs (16 atoms, spin-polarised, light settings): from 8 s (5×5×5 k-mesh) to 35 s (216 k-points) on 16 vCPUs (AMD EPYC), summing to 70 s.", "Our DFT code, r²SCAN relaxation (8 atoms, 432 k-points, 4 steps): 10 s on 16 vCPUs (AMD EPYC).", "Our DFT code, r²SCAN single point with band energies (8 atoms, 432 k-points, bands at 342 k-points): 16 s on 16 vCPUs (AMD EPYC).", "Our DFT code, r²SCAN single point with density of states (8 atoms, 6×6×6 k-mesh, 12×12×12 k-mesh for the density of states): 9 s on 16 vCPUs (AMD EPYC).", "Our DFT code, r²SCAN+SOC single point with density of states (8 atoms, 6×6×6 k-mesh, 12×12×12 k-mesh for the density of states): 28 s on 16 vCPUs (AMD EPYC).", "Together these used 43 vCPU-minutes."]}}